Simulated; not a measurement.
{"formula": "CuTa2(P2O7)3", "space_group": "P2_1/c", "property": "band gap", "method": {"name": "HSE06, without phonons or spin–orbit coupling, but for the values that name the coupling", "program": "dft", "known_error": "In our tests on nine magnetic oxides of copper, HSE06's gap was always wider than the measured one, by 1.4 eV on average."}, "notes": ["The least direct gap is taken within one spin.", "Excitations within a partly filled d shell can absorb light far below this gap.", "That is with the moments along c, and is only an estimate, since a magnet's band edges may be other states in the two methods.", "Coordinates of k are in the reciprocal axes of the conventional cell.", "The remaining notes are on the crystal's structure and ground state.", "r²SCAN can choose the wrong magnetic order, or give one to a crystal that really has none."], "caution": "The crystal's structure or ground state is in some doubt; see the notes after the results.", "values": {"band_gap_eV": 4.24, "gap_type": "indirect, but nearly direct", "valence_top_at": "Γ", "conduction_bottom_at": "zone-boundary point k = (0.5, 0, 0)", "least_direct_gap_eV": 4.26, "least_direct_gap_at": "zone-boundary point k = (0.5, 0, 0)", "band_gap_with_spin_orbit_eV": 4.23, "sizes_of_the_largest_moments_within_atomic_spheres_μB": {"Cu": 0.83}}, "structure": {"cell": {"a": 6.536, "b": 7.824, "c": 16.72, "beta": 112.89}, "sites": [["Cu", "2a", 0, 0, 0], ["Ta", "4e", 0.2932, 0.0259, 0.3336], ["P", "4e", 0.1881, 0.6026, 0.3359], ["P", "4e", 0.205, 0.1195, 0.5188], ["P", "4e", 0.4362, 0.6032, 0.6648], ["O", "2c", 0, 0, 0.5], ["O", "4e", -0.0106, 0.0835, 0.2582], ["O", "4e", 0.153, 0.4906, 0.3995], ["O", "4e", 0.1637, 0.2102, 0.0475], ["O", "4e", 0.2056, 0.7042, 0.8562], ["O", "4e", 0.2464, 0.1149, 0.4343], ["O", "4e", 0.2641, 0.6298, 0.5767], ["O", "4e", 0.3442, 0.5756, 0.7355], ["O", "4e", 0.3974, 0.0271, 0.5896], ["O", "4e", 0.4171, 0.564, 0.3254], ["O", "4e", 0.397, 0.247, 0.3076]], "relaxed_in": "r²SCAN", "starting_structure": "a guess, made by putting other elements into another crystal's structure, and relaxing or resizing it with learned potentials"}, "ground_state": {"method": "r²SCAN", "program": "dft", "energy_above_hull_meV_per_atom": 0, "band_gap_eV": 1.26, "band_gap_with_spin_orbit_eV": 1.25, "magnetic_order": "ferromagnetic", "kind_of_order_is_decided_in_this_method": false}, "notes_on_the_results": {"notes": ["Both edges belong to the minority spin.", "The gap with spin–orbit coupling is HSE06's, less the 0.01 eV that the coupling takes from the gap in r²SCAN on this structure.", "The remaining notes are on the crystal's structure and ground state.", "The magnetic order is undecided, since the lowest states are too close to rank with confidence."]}, "run_times": {"this_property": ["HSE06 single point with band energies (60 atoms, 8 k-points, bands at 4 k-points, spin-polarised): 89 s on 32 vCPUs (AMD EPYC)."]}}